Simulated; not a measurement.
{"formula": "Cs2HgSn3Se8", "space_group": "P2_12_12_1", "property": "relaxed structure and ground state", "method": {"name": "optB88-vdW", "program": "VASP 6.6.1", "in_general": "The crystal is relaxed with density functional theory in VASP, a plane-wave PAW code, using optB88-vdW, a nonlocal van der Waals functional, with spin. DFT starts from a learned potential's guess (PET-MAD or PET-OMat) where that lies near the starting structure, and from the starting structure too where the guess goes far. A few collinear magnetic orders are tried wherever a moment survives, and the relaxation keeps the starting symmetry unless such an order lowers it. All this is at 0 K, for perfectly ordered crystals, without zero-point energy, spin–orbit coupling or a Hubbard U. VASP gives the energies, forces and stresses, and our own optimiser moves the atoms and the cell, with the stress corrected for the finite cutoff."}, "values": {"volume_Å3_per_atom": 33.93, "density_g_per_cm3": 5.08, "formation_energy_eV_per_atom": -0.612, "band_gap_eV": 0.82, "least_direct_gap_eV": 0.82, "magnetic_order": "none"}, "structure": {"cell": {"a": 8.02, "b": 12.668, "c": 18.702}, "sites": [["Cs", "4a", 0.2392, 0.1836, 0.1588], ["Cs", "4a", 0.2491, 0.1169, 0.5478], ["Hg", "4a", 0.0151, 0.9965, 0.3461], ["Sn", "4a", 0.0084, 0.4786, 0.6534], ["Sn", "4a", 0.2326, 0.4207, 0.9832], ["Sn", "4a", 0.2412, 0.4388, 0.3245], ["Se", "4a", 0.0089, 0.1204, 0.9495], ["Se", "4a", 0.0183, 0.1108, 0.738], ["Se", "4a", 0.0284, 0.8708, 0.2276], ["Se", "4a", 0.038, 0.8627, 0.4591], ["Se", "4a", 0.2358, 0.6377, 0.1609], ["Se", "4a", 0.2329, 0.6239, 0.9576], ["Se", "4a", 0.2405, 0.8555, 0.8516], ["Se", "4a", 0.2445, 0.6421, 0.3509]], "relaxed_in": "optB88-vdW", "starting_structure": "a measured one from the Crystallography Open Database", "before_relaxation": {"space_group": "P2_12_12_1", "cell": {"a": 7.92, "b": 12.666, "c": 18.538}, "sites": [["Cs", "4a", 0.2402, 0.1832, 0.1584], ["Cs", "4a", 0.2488, 0.1242, 0.5498], ["Hg", "4a", 0.0189, 0.9973, 0.3472], ["Sn", "4a", 0.01, 0.4798, 0.6531], ["Sn", "4a", 0.2326, 0.4255, 0.9847], ["Sn", "4a", 0.2382, 0.4464, 0.3223], ["Se", "4a", 0.0059, 0.1164, 0.9496], ["Se", "4a", 0.0127, 0.1059, 0.7381], ["Se", "4a", 0.027, 0.8781, 0.2291], ["Se", "4a", 0.0354, 0.8682, 0.4592], ["Se", "4a", 0.2345, 0.6315, 0.1593], ["Se", "4a", 0.2362, 0.6218, 0.9526], ["Se", "4a", 0.2376, 0.8602, 0.8518], ["Se", "4a", 0.2431, 0.6429, 0.3557]]}}, "measured": ["Measured at an unlisted temperature: a = 7.920 Å, b = 12.666 Å and c = 18.538 Å (Morris et al., Chemistry of Materials, 2013; COD 4001815). The relaxed volume is 2.2% larger. In the measured cell, the relaxed fractional coordinates put every atom within 0.11 Å of its measured place."], "notes_on_the_results": {"notes": ["Relaxed Cs₂HgSn₃Se₈: space group P2_12_12_1, 56 atoms in the primitive cell, 33.93 Å³ per atom, 5.08 g/cm³", "Neighbours: Cs1 has 11 Se at 3.64 to 4.50 Å, 1 Cs at 4.34 Å, 4 Sn at 4.45 to 4.73 Å and 1 Hg at 4.46 Å [1 more Se at 5.12 Å]. Cs2 has 9 Se at 3.69 to 4.16 Å. Hg has 4 Se at 2.70 to 2.73 Å [HgSe₄ tetrahedron, angles 95 to 120°]. Sn1, Sn2 and Sn3 have 4 Se at 2.52 to 2.64 Å [SnSe₄ tetrahedron, angles 97 to 119°]. Se1, Se2 and Se6 have 2 Sn at 2.59 to 2.64 Å (83 to 100° apart) and 3 Cs at 3.69 to 4.46 Å. Se3 has 1 Sn at 2.52 Å, 1 Hg at 2.73 Å (Sn–Se–Hg 95°) and 3 Cs (1 at 3.81, 1 at 3.84 and 1 at 4.50 Å). Se4 has 1 Sn at 2.53 Å, 1 Hg at 2.72 Å (Sn–Se–Hg 95°) and 3 Cs (1 at 3.87, 1 at 4.00 and 1 at 4.18 Å). Se5 has 1 Sn at 2.53 Å, 1 Hg at 2.70 Å (Sn–Se–Hg 102°) and 1 Cs at 3.76 Å. Se7 has 1 Sn at 2.53 Å, 1 Hg at 2.71 Å (Sn–Se–Hg 98°) and 2 Cs at 3.64 and 3.69 Å. Se8 has 2 Sn at 2.61 and 2.62 Å (83° apart) and 2 Cs at 3.92 and 4.18 Å. The shortest Sn–Sn distance is 3.47 Å and Hg–Sn 3.87 Å.", "Formation energy: −0.612 eV per atom, from bcc Cs (space group Im-3m), β-Hg (space group I4/mmm; optB88-vdW puts this form 26 meV per atom lower than α-Hg), grey Sn (space group Fd-3m) and trigonal Se (space group P3_121).", "Magnetism: no moments survive from a start with parallel spins.", "Band gap (optB88-vdW): 0.82 eV, direct, at Γ. The valence bands are as high at a point near k = (0, 0.33, 0), to within 0.01 eV. Here k is in the reciprocal axes of the conventional cell."]}, "run_times": {"this_calculation": ["The learned potential PET-MAD, first guess at the structure, which DFT may not use (56 atoms): 12 s on 4 vCPUs (AMD EPYC).", "VASP, optB88-vdW single point, 3 runs (56 atoms): from 17 min (12 k-points) to 38 min (16 k-points) on 32 vCPUs, summing to 79 min.", "The learned potential PET-OMat, finite-difference Hessian to precondition DFT's relaxation (56 atoms): 21 s on 4 vCPUs (AMD EPYC).", "VASP, optB88-vdW relaxation (56 atoms, 6 k-points, 6 steps): 68 min on 32 vCPUs (AMD EPYC).", "VASP, optB88-vdW single point with band energies (56 atoms, 12 k-points, bands at 50 k-points): 2.8 h on 32 vCPUs (AMD EPYC).", "Together these used 167 vCPU-hours."]}}